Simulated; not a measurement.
{"formula": "Ba2Ge2Si", "space_group": "C2/m", "property": "electric field gradients and quadrupole couplings", "method": {"name": "r²SCAN", "program": "dft", "known_error": "In our tests on 74 crystals, 83 quadrupole couplings of various elements lay typically 10% from the measured ones, and within 25% four times in five, though small ones can be far off."}, "notes": ["The gradients are for atoms at rest. Vzz is the tensor's principal value of largest size. A coupling is the size of eQVzz/h, for the isotope's tabulated quadrupole moment Q (Stone, IAEA, INDC(NDS)-0833, 2021). A site's number counts its element's sites in the structure's order."], "caution": "Some of these results are doubtful; see the notes after them.", "values": {"sites": {"Ba1": {"Vzz_1e21_V_per_m2": -8.04, "asymmetry": 0.87, "Vzz_axis": "towards a neighbouring Ge", "isotope": "137Ba", "quadrupole_coupling_size_MHz": 45.9, "highest_NQR_line_MHz": 25.7}, "Ba2": {"Vzz_1e21_V_per_m2": 4.09, "asymmetry": 0.74, "Vzz_axis": "at 55° to its shortest bond (to Ge)", "isotope": "137Ba", "quadrupole_coupling_size_MHz": 23.3, "highest_NQR_line_MHz": 12.7}, "Ge1": {"Vzz_1e21_V_per_m2": -10.3, "asymmetry": 0.56, "isotope": "73Ge", "quadrupole_coupling_size_MHz": 48.6, "highest_NQR_line_MHz": 7.89}, "Ge2": {"Vzz_1e21_V_per_m2": -9.58, "asymmetry": 0.51, "isotope": "73Ge", "quadrupole_coupling_size_MHz": 45.4, "highest_NQR_line_MHz": 7.41}, "Si": {"Vzz_1e21_V_per_m2": 4.25, "asymmetry": 0.13}}}, "structure": {"cell": {"a": 12.228, "b": 4.567, "c": 11.311, "beta": 108.28}, "sites": [["Ba", "4i", 0.0916, 0, 0.4072], ["Ba", "4i", 0.2969, 0, 0.8587], ["Ge", "4i", 0.0324, 0, 0.9039], ["Ge", "4i", 0.3681, 0, 0.3547], ["Si", "4i", 0.4286, 0, 0.1769]], "relaxed_in": "r²SCAN", "starting_structure": "a calculated one from the Alexandria database"}, "ground_state": {"method": "r²SCAN", "program": "dft", "energy_above_hull_meV_per_atom": 66, "magnetic_order": "none"}, "notes_on_the_results": {"notes": ["At Ge1, Ge2 and Si, a coarser mesh of k-points may change the gradient by up to a quarter, or by 0.04 × 10²¹ V/m² where it is small.", "Where the asymmetry is near 1, Vzz's sign and axis say little."]}, "run_times": {"this_property": ["r²SCAN single point with electric field gradients, 2 runs (10 atoms): 20 s (675 k-points) and 45 s (1,458 k-points) on 16 vCPUs (AMD EPYC)."]}}